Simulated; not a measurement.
{"material": "amorphous Si₀.₇Al₀.₃O₁.₈₅ on monolayer MoTe₂", "family": "amorphous insulators on monolayer channels", "design": {"channel": "MoTe2", "host": "Si", "guest": "Al", "share": 0.3, "nitrogen": 0}, "what": "one periodic stack of amorphous Si₀.₇Al₀.₃O₁.₈₅ and monolayer MoTe₂, with two interfaces", "formula": "Al16Mo12H8O104Si38Te24", "method": "A stack is periodic, with one perfect trigonal prismatic sheet of 12 formula units between the two faces of a film of the insulator. The film was melted and quenched alone by the learned potential PET-MAD, with every mass set to 25 u, and four hydrogens on each face, which extra anions balance (two H₂O in an oxide). Restraints kept it within 21 Å, the anions apart, and each hydrogen on an anion near its face. That potential, with D3's dispersion, laid the sheet on the film and set the stack's height. Then r²SCAN+rVV10 relaxed its atoms for up to about eight steps at Γ, and r²SCAN at one other k-point lined up the sheet and the film's middle by the potentials at their atoms. The insulator's edges are medians over 6 cells of the glass alone, which PET-MAD quenched and r²SCAN relaxed. They are from PBE0 with 1/ε∞ of exact exchange, in one snapshot of PET-MAD's zero-point and 300 K vibrations. The sheet is cut from the 2H crystal, as r²SCAN+rVV10 relaxes that. Its edges are the free sheet's in HSE06, each moved as spin–orbit coupling moves r²SCAN's. The code is our DFT code, but for the crystal, the spin–orbit shifts and the glass's ε∞, which are VASP's.", "check_against_measurements": {"summary": "This method failed its check, against 20 barriers for holes by photoemission on MoS₂ and WS₂ of one or more layers. A change of insulator was 1.31 eV off (root mean square), where 0.5 was allowed and predicting no change gives 1.28. The values were 1.0 eV off, and the worst, one each of TiO₂ and ZnO, 2.5 eV. Three changes of channel on silica were 0.95 eV off, against 0.57. Six conduction edges by internal photoemission were from 0.4 eV too low to 1.4 eV too high. These figures are from before hydrogen was tethered to the anions in the melt. The channel's gap, which the barrier for electrons subtracts, is unchecked, as are the density, the permittivity and the bonds.", "properties": {}}, "caveats": ["The barriers rest on the dipoles of the film's faces, which the potential and the assumed amount of hydrogen set, and the standard errors leave that out. The potential feels no long-range field, and nothing keeps a film unpolarised. So a stack's barriers are for the film's middle, between faces whose own can differ by 2 eV. An insulator that is grown on a sheet may meet it quite differently, and its screening of the sheet's gap isn't included.", "A stack has a gap if r²SCAN gives it over 0.3 eV at its one k-point. The others are averaged in, and the mean is unsound if they are the majority.", "By our own rule, a cell is partly crystallised if its cations' strongest Bragg peak is over half a perfect crystal's. Glassy ones have 0.15 to 0.4 of it, and some lie between.", "The hybrid's gaps of these glasses can miss those of real films by about 2 eV either way. Silica's is 9.9 eV against a measured 8.9 (Afanas'ev and Stesmans, 2000).", "The quick quench leaves defects in some films, such as molecules of water, or silicon with under four anions."], "against_photoemission": "This very pair wasn't compared. In the check's SiO₂ on multilayer MoTe₂, the insulator's conduction edge over the channel's valence edge is 0.28 eV below one group's measured value. This design may miss by another amount.", "this_stack": {"electron_barrier_ev": 2.931, "hole_barrier_ev": 4.634, "r2scan_gap_at_one_k_point_ev": 1.511}, "mean_of_all_stacks": {"electron_barrier_ev": 2.535, "hole_barrier_ev": 5.03, "percent_with_a_gap": 100.0}, "partly_crystallised": false, "strongest_bragg_peak_of_the_cations": 0.229, "closest_pair_across_without_hydrogen": {"atoms": "Te–Al", "angstrom": 2.71}, "hydrogens_on_no_anion": 0, "oxygens_with_two_or_more_hydrogens": 1, "silicons_with_under_four_anions": 0, "quench_ps": 13.8, "structure_from_learned_potential": {"lattice_angstrom": [[12.271, 0.0, 0.0], [-6.135, 10.627, 0.0], [0.0, 0.0, 27.746]], "sites_fractional": [["Mo", 0.1306, 0.6535, 0.0683], ["Te", 0.7979, 0.3212, 0.0052], ["Te", 0.7982, 0.3202, 0.1337], ["Mo", 0.2978, 0.9874, 0.0687], ["Te", 0.9632, 0.6529, 0.0036], ["Te", 0.9651, 0.6547, 0.1334], ["Mo", 0.1313, 0.153, 0.0688], ["Te", 0.7993, 0.822, 0.0036], ["Te", 0.7981, 0.8209, 0.1326], ["Mo", 0.2991, 0.488, 0.0678], ["Te", 0.9661, 0.1538, 0.0041], ["Te", 0.9646, 0.1531, 0.1337], ["Mo", 0.4659, 0.8212, 0.0675], ["Te", 0.1308, 0.4865, 0.0035], ["Te", 0.133, 0.4877, 0.1328], ["Mo", 0.4629, 0.3181, 0.0687], ["Te", 0.1315, 0.987, 0.0036], ["Te", 0.1316, 0.9871, 0.1337], ["Mo", 0.6315, 0.6544, 0.0675], ["Te", 0.2976, 0.3192, 0.0037], ["Te", 0.2974, 0.3213, 0.133], ["Mo", 0.7985, 0.9883, 0.0684], ["Te", 0.4658, 0.6541, 0.0024], ["Te", 0.466, 0.6549, 0.1323], ["Mo", 0.6306, 0.1538, 0.0689], ["Te", 0.2975, 0.8205, 0.0035], ["Te", 0.2989, 0.8201, 0.1326], ["Mo", 0.798, 0.4876, 0.0693], ["Te", 0.4641, 0.1526, 0.0037], ["Te", 0.4639, 0.153, 0.1339], ["Mo", 0.9655, 0.8211, 0.0684], ["Te", 0.63, 0.4834, 0.0047], ["Te", 0.6292, 0.4874, 0.1323], ["Mo", 0.9654, 0.3201, 0.0689], ["Te", 0.633, 0.9894, 0.0032], ["Te", 0.6307, 0.9866, 0.1328], ["O", 0.8812, 0.9028, 0.7855], ["O", 0.4816, 0.7477, 0.5704], ["O", 0.5451, 0.0936, 0.3763], ["O", 0.5886, 0.1219, 0.4683], ["Si", 0.1163, 0.7175, 0.6396], ["O", 0.219, 0.0707, 0.2798], ["Si", 0.09, 0.3307, 0.4416], ["O", 0.0553, 0.9472, 0.4461], ["O", 0.1802, 0.0005, 0.5423], ["O", 0.7896, 0.6641, 0.6255], ["Si", 0.597, 0.8672, 0.7091], ["Al", 0.814, 0.9044, 0.2622], ["O", 0.6089, 0.1967, 0.8925], ["O", 0.6872, 0.7846, 0.8478], ["O", 0.0918, 0.1751, 0.3193], ["Al", 0.4988, 0.5281, 0.4793], ["O", 0.5551, 0.9, 0.4946], ["O", 0.7838, 0.6284, 0.8297], ["Al", 0.7732, 0.2943, 0.8871], ["O", 0.6271, 0.6244, 0.7692], ["O", 0.193, 0.5766, 0.7154], ["Si", 0.5311, 0.5933, 0.7231], ["O", 0.5943, 0.2277, 0.801], ["O", 0.7667, 0.631, 0.3217], ["O", 0.8571, 0.4828, 0.4652], ["O", 0.8055, 0.4454, 0.8913], ["O", 0.0257, 0.2757, 0.8294], ["Al", 0.5704, 0.4103, 0.3891], ["O", 0.1951, 0.2257, 0.5656], ["O", 0.8582, 0.7043, 0.739], ["Si", 0.2592, 0.1481, 0.545], ["Si", 0.7776, 0.7344, 0.8691], ["Al", 0.709, 0.5021, 0.8777], ["O", 0.4638, 0.3184, 0.7622], ["O", 0.8565, 0.3245, 0.5313], ["O", 0.3948, 0.5061, 0.746], ["Si", 0.9387, 0.2572, 0.6822], ["Al", 0.7545, 0.361, 0.5594], ["Si", 0.3385, 0.2418, 0.4339], ["O", 0.1798, 0.8607, 0.3972], ["Si", 0.8407, 0.8764, 0.5516], ["Si", 0.9381, 0.8595, 0.7426], ["Al", 0.968, 0.0312, 0.4553], ["Si", 0.709, 0.3088, 0.6635], ["O", 0.9288, 0.9233, 0.6929], ["Si", 0.4951, 0.99, 0.4965], ["O", 0.3111, 0.3871, 0.3207], ["O", 0.2193, 0.6989, 0.4476], ["Si", 0.7798, 0.6765, 0.3772], ["O", 0.6458, 0.9076, 0.7637], ["Si", 0.1562, 0.8244, 0.7384], ["O", 0.0802, 0.7506, 0.6908], ["Si", 0.8877, 0.6662, 0.5849], ["Al", 0.2484, 0.3393, 0.5207], ["O", 0.4109, 0.4308, 0.5281], ["Si", 0.8888, 0.1846, 0.8575], ["O", 0.8473, 0.9813, 0.4153], ["Si", 0.1944, 0.2858, 0.3536], ["O", 0.0589, 0.9571, 0.3501], ["O", 0.6136, 0.916, 0.3911], ["O", 0.4932, 0.9035, 0.6902], ["O", 0.4793, 0.0238, 0.5502], ["O", 0.7328, 0.748, 0.2485], ["O", 0.5121, 0.3621, 0.3334], ["O", 0.5349, 0.5491, 0.2819], ["O", 0.9769, 0.3597, 0.4465], ["O", 0.0819, 0.7644, 0.4976], ["O", 0.917, 0.8448, 0.883], ["O", 0.5071, 0.6702, 0.4802], ["O", 0.3024, 0.3687, 0.829], ["Si", 0.9558, 0.3267, 0.7902], ["O", 0.7797, 0.1716, 0.3052], ["Si", 0.6748, 0.5271, 0.6429], ["Si", 0.6864, 0.6148, 0.2729], ["O", 0.3782, 0.8489, 0.376], ["O", 0.9239, 0.746, 0.3942], ["O", 0.8265, 0.2847, 0.6674], ["O", 0.5609, 0.963, 0.306], ["O", 0.1539, 0.7219, 0.7765], ["Si", 0.8592, 0.9777, 0.6586], ["O", 0.0739, 0.3676, 0.6644], ["Al", 0.3328, 0.7038, 0.5898], ["O", 0.4043, 0.1588, 0.4261], ["O", 0.9346, 0.2506, 0.7412], ["O", 0.3958, 0.3131, 0.2486], ["Si", 0.1538, 0.6849, 0.5014], ["O", 0.2422, 0.5727, 0.8076], ["Si", 0.592, 0.3132, 0.7564], ["O", 0.5333, 0.7167, 0.7031], ["O", 0.9265, 0.1293, 0.6621], ["O", 0.0632, 0.5373, 0.5116], ["O", 0.2076, 0.4125, 0.478], ["O", 0.7109, 0.6276, 0.9097], ["O", 0.7089, 0.5169, 0.2399], ["O", 0.4218, 0.0498, 0.6437], ["O", 0.8667, 0.936, 0.6043], ["Si", 0.0865, 0.0436, 0.3023], ["O", 0.715, 0.9284, 0.6726], ["O", 0.5886, 0.5384, 0.6844], ["Al", 0.531, 0.391, 0.5454], ["O", 0.581, 0.4455, 0.6019], ["O", 0.9463, 0.9729, 0.5144], ["O", 0.3825, 0.1694, 0.8489], ["O", 0.6294, 0.5202, 0.4982], ["Si", 0.9359, 0.4241, 0.4889], ["Al", 0.4859, 0.1311, 0.5908], ["O", 0.0357, 0.7433, 0.6007], ["O", 0.2429, 0.2153, 0.3907], ["O", 0.7431, 0.9891, 0.2397], ["Si", 0.5426, 0.1695, 0.4233], ["Si", 0.7456, 0.6013, 0.7713], ["Si", 0.0584, 0.8766, 0.3959], ["O", 0.7077, 0.7567, 0.3814], ["O", 0.7021, 0.8228, 0.5324], ["O", 0.3687, 0.9347, 0.4626], ["Si", 0.1597, 0.5183, 0.6606], ["O", 0.8269, 0.2638, 0.8248], ["Si", 0.7338, 0.8997, 0.381], ["O", 0.65, 0.2538, 0.6089], ["O", 0.2993, 0.9196, 0.7213], ["Al", 0.7536, 0.9153, 0.8057], ["O", 0.1364, 0.3546, 0.3849], ["O", 0.8933, 0.7731, 0.5455], ["O", 0.0112, 0.4735, 0.7817], ["O", 0.2764, 0.2126, 0.4872], ["Al", 0.7051, 0.4452, 0.4701], ["O", 0.2549, 0.7305, 0.5444], ["Si", 0.5325, 0.2257, 0.8533], ["O", 0.6298, 0.3236, 0.4192], ["O", 0.6106, 0.25, 0.708], ["O", 0.8633, 0.2276, 0.9088], ["O", 0.4062, 0.2087, 0.5641], ["O", 0.0477, 0.189, 0.4563], ["Al", 0.4066, 0.3082, 0.8201], ["Al", 0.053, 0.8851, 0.5095], ["O", 0.8383, 0.5257, 0.5683], ["O", 0.0723, 0.5707, 0.6371], ["O", 0.7666, 0.9449, 0.3226], ["Si", 0.5555, 0.7813, 0.52], ["O", 0.4668, 0.6241, 0.8454], ["Si", 0.7072, 0.0245, 0.2906], ["Si", 0.5206, 0.9539, 0.3631], ["O", 0.7117, 0.4578, 0.763], ["O", 0.749, 0.4556, 0.6633], ["Al", 0.3491, 0.5238, 0.8019], ["O", 0.8215, 0.0413, 0.8456], ["O", 0.28, 0.5709, 0.6265], ["O", 0.6298, 0.3326, 0.5207], ["O", 0.4474, 0.3965, 0.4306], ["O", 0.9732, 0.9737, 0.2646], ["O", 0.5592, 0.3804, 0.8571], ["Si", 0.4382, 0.4036, 0.2966], ["O", 0.278, 0.7987, 0.6376], ["Si", 0.1535, 0.5903, 0.7697], ["O", 0.0817, 0.8945, 0.7571], ["O", 0.6983, 0.5498, 0.4086], ["Si", 0.3792, 0.9251, 0.6735], ["Si", 0.2849, 0.8332, 0.4211], ["H", 0.275, 0.1509, 0.2647], ["H", 0.8701, 0.2121, 0.3064], ["H", 0.4649, 0.3185, 0.2303], ["H", 0.7675, 0.4953, 0.2536], ["H", 0.2121, 0.3161, 0.8344], ["H", 0.5679, 0.696, 0.844], ["H", 0.4317, 0.6503, 0.871], ["H", 0.9594, 0.9046, 0.8573]]}, "structure_after_r2scan": {"lattice_angstrom": [[12.271, 0.0, 0.0], [-6.135, 10.627, 0.0], [0.0, 0.0, 27.746]], "sites_fractional": [["Mo", 0.0626, 0.6067, 0.0672], ["Te", 0.7429, 0.2877, 0.012], ["Te", 0.7446, 0.2883, 0.1263], ["Mo", 0.2438, 0.9699, 0.0683], ["Te", 0.9111, 0.6242, 0.0], ["Te", 0.912, 0.6229, 0.135], ["Mo", 0.063, 0.1072, 0.0675], ["Te", 0.7456, 0.7929, 0.0084], ["Te", 0.7447, 0.7919, 0.1264], ["Mo", 0.245, 0.4711, 0.0664], ["Te", 0.9126, 0.1213, 0.9994], ["Te", 0.9126, 0.1242, 0.1348], ["Mo", 0.4272, 0.7892, 0.0667], ["Te", 0.0784, 0.4567, 0.9989], ["Te", 0.0788, 0.4553, 0.1342], ["Mo", 0.4246, 0.2867, 0.0679], ["Te", 0.0783, 0.9551, 0.0004], ["Te", 0.0774, 0.9559, 0.1355], ["Mo", 0.5636, 0.6091, 0.0667], ["Te", 0.2442, 0.288, 0.0078], ["Te", 0.2439, 0.2895, 0.1267], ["Mo", 0.7446, 0.9741, 0.0675], ["Te", 0.4125, 0.623, 0.999], ["Te", 0.4114, 0.6224, 0.1341], ["Mo", 0.5593, 0.1042, 0.0676], ["Te", 0.2441, 0.789, 0.0083], ["Te", 0.2449, 0.7877, 0.1266], ["Mo", 0.7448, 0.4722, 0.0676], ["Te", 0.4074, 0.1198, 0.0003], ["Te", 0.4103, 0.1214, 0.1358], ["Mo", 0.9261, 0.7899, 0.0678], ["Te", 0.5756, 0.4526, 0.0009], ["Te", 0.5764, 0.4565, 0.1339], ["Mo", 0.9288, 0.289, 0.0665], ["Te", 0.5781, 0.9565, 0.9992], ["Te", 0.5763, 0.9547, 0.1351], ["O", 0.8861, 0.9075, 0.7877], ["O", 0.4997, 0.7606, 0.5698], ["O", 0.5655, 0.1031, 0.3773], ["O", 0.6051, 0.1297, 0.4693], ["Si", 0.1303, 0.7299, 0.6373], ["O", 0.2389, 0.0837, 0.2861], ["Si", 0.1095, 0.3404, 0.4439], ["O", 0.0698, 0.9553, 0.4479], ["O", 0.1967, 0.0069, 0.5432], ["O", 0.8065, 0.6693, 0.6266], ["Si", 0.6099, 0.8745, 0.708], ["Al", 0.8335, 0.9149, 0.263], ["O", 0.5792, 0.1898, 0.8988], ["O", 0.685, 0.7891, 0.8475], ["O", 0.1069, 0.1864, 0.322], ["Al", 0.5151, 0.5336, 0.4809], ["O", 0.5677, 0.9058, 0.4928], ["O", 0.7808, 0.6296, 0.8343], ["Al", 0.7377, 0.2883, 0.9142], ["O", 0.6375, 0.6315, 0.7694], ["O", 0.2019, 0.5828, 0.7108], ["Si", 0.5485, 0.6023, 0.7215], ["O", 0.5945, 0.2307, 0.8048], ["O", 0.7841, 0.6336, 0.3231], ["O", 0.8745, 0.4894, 0.4662], ["O", 0.7757, 0.4387, 0.9022], ["O", 0.0233, 0.2873, 0.8311], ["Al", 0.5884, 0.4196, 0.3903], ["O", 0.214, 0.2317, 0.5675], ["O", 0.8698, 0.7086, 0.7438], ["Si", 0.2777, 0.1545, 0.5462], ["Si", 0.7679, 0.7356, 0.8723], ["Al", 0.6894, 0.5003, 0.8811], ["O", 0.473, 0.3229, 0.7596], ["O", 0.8769, 0.3352, 0.5339], ["O", 0.4089, 0.5209, 0.7422], ["Si", 0.9656, 0.2655, 0.6785], ["Al", 0.7725, 0.3688, 0.5619], ["Si", 0.3561, 0.2494, 0.435], ["O", 0.1969, 0.8732, 0.3976], ["Si", 0.8529, 0.8829, 0.5514], ["Si", 0.9435, 0.8642, 0.7451], ["Al", 0.9838, 0.0399, 0.4571], ["Si", 0.7291, 0.3139, 0.6669], ["O", 0.9286, 0.9231, 0.6946], ["Si", 0.5102, 0.9976, 0.497], ["O", 0.3288, 0.3964, 0.3227], ["O", 0.2346, 0.7086, 0.447], ["Si", 0.7975, 0.6838, 0.3778], ["O", 0.6504, 0.908, 0.7633], ["Si", 0.163, 0.8319, 0.7365], ["O", 0.0905, 0.763, 0.6875], ["Si", 0.9018, 0.6744, 0.5844], ["Al", 0.2665, 0.3471, 0.5236], ["O", 0.4293, 0.4373, 0.5303], ["Si", 0.8703, 0.1955, 0.8495], ["O", 0.861, 0.9873, 0.418], ["Si", 0.2125, 0.2961, 0.3556], ["O", 0.0704, 0.9669, 0.3524], ["O", 0.6296, 0.9221, 0.3916], ["O", 0.4981, 0.9002, 0.6901], ["O", 0.4977, 0.0309, 0.5513], ["O", 0.7557, 0.7578, 0.2522], ["O", 0.5263, 0.3684, 0.3355], ["O", 0.5529, 0.5584, 0.2847], ["O", 0.9961, 0.3686, 0.4491], ["O", 0.0956, 0.7726, 0.4966], ["O", 0.9052, 0.8418, 0.8902], ["O", 0.5196, 0.674, 0.4806], ["O", 0.2962, 0.3672, 0.8207], ["Si", 0.9694, 0.3287, 0.7833], ["O", 0.7924, 0.1798, 0.3049], ["Si", 0.6942, 0.5314, 0.6448], ["Si", 0.7037, 0.6217, 0.2746], ["O", 0.3951, 0.8599, 0.3768], ["O", 0.9412, 0.7535, 0.3956], ["O", 0.8448, 0.287, 0.6718], ["O", 0.5774, 0.9704, 0.3069], ["O", 0.1571, 0.7246, 0.7725], ["Si", 0.8693, 0.9846, 0.6586], ["O", 0.0889, 0.378, 0.6535], ["Al", 0.3511, 0.7204, 0.5885], ["O", 0.4224, 0.167, 0.4266], ["O", 0.9926, 0.2672, 0.7358], ["O", 0.4121, 0.3238, 0.2495], ["Si", 0.1702, 0.696, 0.5009], ["O", 0.2478, 0.5783, 0.8027], ["Si", 0.6022, 0.3174, 0.759], ["O", 0.5637, 0.728, 0.6974], ["O", 0.9493, 0.1368, 0.6568], ["O", 0.0819, 0.549, 0.5129], ["O", 0.2252, 0.4202, 0.4812], ["O", 0.6883, 0.6267, 0.9109], ["O", 0.7133, 0.5189, 0.2402], ["O", 0.4407, 0.0593, 0.6451], ["O", 0.8695, 0.932, 0.6053], ["Si", 0.1029, 0.0557, 0.3048], ["O", 0.7298, 0.9542, 0.6731], ["O", 0.6074, 0.5415, 0.6859], ["Al", 0.5492, 0.3973, 0.547], ["O", 0.6006, 0.4491, 0.6036], ["O", 0.963, 0.9838, 0.5167], ["O", 0.3722, 0.1669, 0.8443], ["O", 0.6459, 0.5259, 0.5001], ["Si", 0.9547, 0.4337, 0.491], ["Al", 0.5062, 0.139, 0.5922], ["O", 0.0512, 0.7562, 0.5977], ["O", 0.2595, 0.2234, 0.3925], ["O", 0.7579, 0.9946, 0.2405], ["Si", 0.561, 0.1784, 0.4241], ["Si", 0.7536, 0.6056, 0.7752], ["Si", 0.0737, 0.8862, 0.3972], ["O", 0.7271, 0.7661, 0.3804], ["O", 0.7173, 0.8312, 0.5294], ["O", 0.3831, 0.9449, 0.4636], ["Si", 0.1726, 0.5288, 0.6556], ["O", 0.8253, 0.2499, 0.8027], ["Si", 0.7517, 0.9087, 0.3815], ["O", 0.6703, 0.2599, 0.6114], ["O", 0.3078, 0.9266, 0.7205], ["Al", 0.7578, 0.922, 0.807], ["O", 0.1586, 0.3679, 0.3876], ["O", 0.9044, 0.7792, 0.5447], ["O", 0.0159, 0.4753, 0.7743], ["O", 0.2952, 0.2197, 0.4887], ["Al", 0.7228, 0.4525, 0.4719], ["O", 0.2743, 0.747, 0.5428], ["Si", 0.5209, 0.2252, 0.8545], ["O", 0.6473, 0.3328, 0.421], ["O", 0.6298, 0.2575, 0.711], ["O", 0.84, 0.2363, 0.9002], ["O", 0.4247, 0.2147, 0.5653], ["O", 0.0663, 0.1977, 0.4571], ["Al", 0.4, 0.3054, 0.8149], ["Al", 0.0678, 0.8928, 0.5106], ["O", 0.8542, 0.5345, 0.5677], ["O", 0.0858, 0.5833, 0.6333], ["O", 0.7867, 0.9576, 0.324], ["Si", 0.5698, 0.7888, 0.5188], ["O", 0.4696, 0.6134, 0.8439], ["Si", 0.7236, 0.0326, 0.291], ["Si", 0.5383, 0.9625, 0.3637], ["O", 0.7204, 0.4625, 0.7665], ["O", 0.7708, 0.4615, 0.6646], ["Al", 0.3524, 0.5272, 0.7977], ["O", 0.8194, 0.0494, 0.8454], ["O", 0.2957, 0.5848, 0.623], ["O", 0.6483, 0.3389, 0.5225], ["O", 0.4643, 0.4042, 0.4323], ["O", 0.9931, 0.9879, 0.2658], ["O", 0.5451, 0.3793, 0.8566], ["Si", 0.4554, 0.4119, 0.2978], ["O", 0.2911, 0.8105, 0.636], ["Si", 0.1575, 0.5933, 0.765], ["O", 0.0904, 0.9032, 0.7559], ["O", 0.7147, 0.5596, 0.4106], ["Si", 0.3909, 0.9319, 0.674], ["Si", 0.3012, 0.8444, 0.4214], ["H", 0.2914, 0.1561, 0.2661], ["H", 0.8823, 0.2289, 0.3013], ["H", 0.4801, 0.3399, 0.2277], ["H", 0.7946, 0.5271, 0.2347], ["H", 0.2074, 0.3201, 0.8302], ["H", 0.5645, 0.6937, 0.8422], ["H", 0.4402, 0.6135, 0.8761], ["H", 0.9526, 0.9101, 0.8681]]}, "definitions": "The barrier for holes is the channel's valence edge less the insulator's, and that for electrons is the insulator's conduction edge less the channel's. By our own rule, the glass's valence edge passes over one filled level for every 20 anions, which in oxides usually puts it 0.2 to 0.7 eV under the highest, and with nitrogen can put it further. Its conduction edge passes over up to as many empty levels that are spread over fewer than ten atoms.", "run_times": ["r²SCAN and HSE06 on the channel in our DFT code, 2 runs (3 to 12 atoms): 17 to 235 s each on 16 vCPUs (AMD EPYC, Intel Xeon).", "melt, quench and vibrations of the glass with PET-MAD, 6 runs (114 atoms): 998 to 3,211 s each on 4 vCPUs (AMD EPYC, Intel Xeon).", "r²SCAN relaxation of the glass in our DFT code, 6 runs (114 atoms): 89 to 119 s each on 16 vCPUs (AMD EPYC).", "levels of the glass in our DFT code, once with HSE06 and twice with dielectric-dependent PBE0, 6 runs (114 atoms): 182 to 553 s each on 16 vCPUs (AMD EPYC).", "melt and quench of the film with PET-MAD, 16 runs (166 atoms): 1,006 to 2,527 s each on 4 vCPUs (AMD EPYC, Intel Xeon).", "relaxation of the sheet on the film with PET-MAD and D3, 16 runs (202 atoms): 273 to 831 s each on 4 vCPUs (AMD EPYC, Intel Xeon).", "r²SCAN+rVV10 relaxation of the stack in our DFT code, 16 runs (202 atoms): 99 to 163 s each on 16 vCPUs (AMD EPYC, Intel Xeon)."]}